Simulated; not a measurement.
{"formula": "NaAuO2", "space_group": "Cmcm", "property": "large polarons", "method": {"name": "r²SCAN, by Fröhlich's model and Feynman's solution of it, from the band masses, the Born charges and the vibrations at Γ", "program": "dft", "known_error": "In our tests on six simple semiconductors and halides, the electrons' coupling lay within 20% of the value that follows from measurements in five (listed by Devreese, arXiv:cond-mat/0004497) and was half of it in CuCl (whose measured phonon we took from memory), and holes, edges of d or f bands and compounds of Pb, Bi or Po weren't tested."}, "notes": ["Spin–orbit coupling is left out. Where an edge is made of the levels of Au, other than s levels, it can change that carrier's mass severalfold, and the other values change with the mass.", "Masses are in electron masses, at the polar phonons' energy from each band edge, and α is the Fröhlich coupling. The model leaves out short-range forces, which can trap a carrier whatever its α.", "Here k is in the reciprocal vectors of the cell that is given.", "The remaining notes are on the crystal's structure and ground state.", "A real form can lie above another if it is made at high pressure or temperature. DFT can also misrank two forms, as r²SCAN puts rutile above anatase, and hcp Co above bcc.", "In our tests on compounds of Rh, Ir, Pd, Pt or Au with oxygen or a halogen, the gap in r²SCAN was typically 30 to 50% narrower than HSE06's, which may itself be too wide."], "caution": "Some of these results are doubtful; see the notes after them.", "structure": {"cell": {"a": 3.549, "b": 11.238, "c": 5.885}, "sites": [["Na", "4c", 0, 0.2163, 0.25], ["Au", "4c", 0, 0.4967, 0.25], ["O", "8f", 0, 0.3786, 0.5069]], "relaxed_in": "r²SCAN", "starting_structure": "a calculated one from the Materials Project"}, "values": {"electron_frohlich_coupling": 2.36, "electron_polaron_binding_meV": 100, "electron_polaron_mass_m_e": 1.5, "hole_frohlich_coupling": 3.4, "hole_polaron_binding_meV": 151, "hole_polaron_mass_m_e": 4.4, "mean_longitudinal_polar_phonon_meV": 43}, "ground_state": {"method": "r²SCAN", "program": "dft", "energy_above_hull_meV_per_atom": 51, "magnetic_order": "none"}, "notes_on_the_results": {"notes": ["ε∞ is 4.01 and ε₀ is 7.42, and 1/ε∞ − 1/ε₀, as a mean over directions, is 0.119. The longitudinal polar modes that screen most lie between 18 and 83 meV. One mean stands for them only roughly.", "Electrons, at a point near k = (0, 1, 0.47): the conductivity mass is 0.90, and α uses ⟨√m⟩² = 1.0, over 2 bands. Summed over the polar modes, α is 2.36, and with a mean phonon of 41 meV the length √(ħ/2mω) is 9.5 Å. The polaron is bound by 100 meV, and its mass is 1.5. The bands' mixing, which is left out, would make the polaron heavier. By direction and band, the masses run from about 0.33 to 3.4 or more, so one mass stands for them only roughly.", "Holes, at Γ: the conductivity mass is 2.0, and α uses ⟨√m⟩² = 2.2. Summed over the polar modes, α is 3.40, and with a mean phonon of 42 meV the length √(ħ/2mω) is 6.4 Å. The polaron is bound by 151 meV, and its mass is 4.4. By direction and band, the masses run from about 1.2 to 3.7 or more, so one mass stands for them only roughly. Another valley at the zone-boundary point k = (0, 1, 0), 0.05 eV further from the gap, is left out.", "With so narrow a calculated gap, ε∞ and a light band's mass can be far off, and the polarons' values with them.", "The remaining notes are on the crystal's structure and ground state.", "The crystal lies 51 meV per atom above another structure of this formula, one built by analogy with a form of NaAuSe₂, in space group P2_1/c."]}, "run_times": {"this_property": ["r²SCAN DFPT Γ-point phonons, permittivity and Born charges with their ground state (8 atoms, 144 k-points, further k-points of its own for the field's response): 19 s on 16 vCPUs (AMD EPYC).", "r²SCAN single point with band energies, 6 runs (8 atoms, 80 k-points): from 4 s (bands at 4 k-points) to 20 s (bands at 106 k-points) on 4 vCPUs, summing to 48 s.", "Together these used 8.3 vCPU-minutes."]}}